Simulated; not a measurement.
{"formula": "Rb3Bi2ScSe6", "space_group": "C2/m", "property": "Bader charges", "method": {"name": "r²SCAN+rVV10, with Bader's analysis of the density", "program": "our DFT code", "known_error": "In our tests on over 100 crystals, our DFT code's and VASP's mean charges of an element differed by 0.01 e in the median, and by about 0.3 e at most, in perchlorates, where our DFT code's match a calculation with all the electrons."}, "notes": ["A Bader charge is not an oxidation state: in a salt it's usually smaller, and in an alloy it also counts how the atoms share the space.", "Our own script averages the atoms' charges, and gives any maximum of the density on a bond between two like atoms of a non-metal or metalloid to those atoms.", "The values leave out spin–orbit coupling.", "The remaining notes are on the crystal's structure and ground state.", "Without spin–orbit coupling, the gap in r²SCAN+rVV10 of a compound of Pb, Bi or Po can be far wider than the real one, as it is in PbTe and Bi₂Te₃.", "With spin–orbit coupling a gap in r²SCAN+rVV10 is usually too narrow, so it needn't be nearer the real one than the gap without."], "values": {"mean_charges_e": {"Rb": 0.78, "Bi": 1.19, "Sc": 1.83, "Se": -1.09}, "mean_basin_volumes_Å3": {"Rb": 28.2, "Bi": 23.9, "Sc": 11.3, "Se": 36.4}}, "structure": {"cell": {"a": 7.29, "b": 12.615, "c": 8.235, "beta": 107.14}, "sites": [["Rb", "2a", 0, 0, 0], ["Rb", "4g", 0, 0.3268, 0], ["Bi", "4h", 0, 0.1659, 0.5], ["Sc", "2d", 0, 0.5, 0.5], ["Se", "4i", 0.2527, 0, 0.6997], ["Se", "8j", 0.2225, 0.343, 0.6969]], "relaxed_in": "r²SCAN+rVV10", "starting_structure": "a calculated one from the Alexandria database"}, "ground_state": {"method": "r²SCAN+rVV10", "program": "our DFT code", "energy_above_hull_meV_per_atom": 3, "magnetic_order": "none"}, "run_times": {"this_property": ["Our DFT code, r²SCAN+rVV10 single point with Bader charges (12 atoms, 5×5×5 k-mesh): 12 s on 16 vCPUs (AMD EPYC)."]}}